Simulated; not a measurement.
{"formula": "Na3MoO4Cl", "space_group": "P4/nmm", "property": "refractive index and optical absorption", "method": {"name": "r²SCAN by independent particles, moved to HSE06's gap, without excitons, local fields, phonons or spin–orbit coupling", "program": "dft", "known_error": "In our tests on 54 crystals with direct gaps over 1.2 eV, it missed the refractive index measured below the gap by 3% on average, while Abbe numbers were about a quarter too high, and absorption near the edge was often only half the measured."}, "notes": ["The onsets share the error of HSE06's gap. In our tests on 35 oxides of early transition metals to which it gave over 4 eV, HSE06's gap was always wider than the measured one, mostly an edge of absorption, by 1.0 eV on average.", "The remaining notes are on the crystal's structure and ground state.", "In a wide-gap oxide of Ti, V, Nb, Ta, Mo or W, the gap in r²SCAN is typically 0 to 15% below the measured edge of absorption, by our tests."], "structure": {"origin_choice": 2, "cell": {"a": 7.456, "c": 5.304}, "sites": [["Na", "2c", 0.25, 0.25, 0.3566], ["Na", "4d", 0, 0, 0], ["Mo", "2b", 0.75, 0.25, 0.5], ["O", "8i", 0.25, 0.5602, 0.299], ["Cl", "2c", 0.25, 0.25, 0.8415]], "relaxed_in": "r²SCAN", "starting_structure": "a measured one from the Crystallography Open Database"}, "values": {"refractive_index_at_long_wavelengths": 1.72, "electronic_permittivity": 2.97, "refractive_index_at_589_nm": 1.75, "refractive_index_at_589_nm_by_polarisation": {"across c": 1.74, "along c": 1.78}, "birefringence_at_long_wavelengths": 0.032, "birefringence_at_589_nm": 0.035, "abbe_number": 35, "onset_of_direct_absorption_at_1_per_μm_eV": 6.05, "onset_above_band_gap_eV": 0.16, "onset_of_direct_absorption_at_10_per_μm_eV": 6.18, "direct_absorption_at_589_nm_per_μm": 0, "efficiency_of_an_ideal_solar_cell_0.5_μm_thick_by_direct_absorption_percent": 0.0}, "ground_state": {"method": "r²SCAN", "program": "dft", "energy_above_hull_meV_per_atom": 1, "magnetic_order": "none"}, "notes_on_the_results": {"notes": ["Every transition is moved up by 1.09 eV, which makes the least direct gap 5.91 eV, as in HSE06. The band gap in HSE06 is 5.88 eV, and without phonons nothing is absorbed between the two.", "The transition across r²SCAN's least direct gap, at Γ, is forbidden or nearly so: its Kane energy 2|p|²/m is under 0.01 eV. The first transition at that point whose mean Kane energy is 1 eV or more lies 0.35 eV higher.", "The polarisations' onsets lie close together: their spread, from where one reaches 1 per μm to where all do, is 0.02 eV.", "Up to 13 eV, the mean ε₂, smoothed, has peaks of 7.0 at 6.5 eV, 4.9 at 8.6 eV, 4.5 at 9.6 eV and 3.5 at 11.4 eV."]}, "run_times": {"this_property": ["HSE06 single point with band energies (18 atoms, 16 k-points, bands at 1 k-point): 20 s on 16 vCPUs (Intel Xeon).", "r²SCAN single point with independent-particle optics, 2 runs (18 atoms, 54 k-points): 23 s (1 k-point for the optics, 47 empty bands) and 3.2 min (71 empty bands) on 4 vCPUs (AMD EPYC).", "Together these used 20 vCPU-minutes."]}}